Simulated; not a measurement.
{"formula": "Ti2Be17", "space_group": "R-3m", "property": "relaxed structure and formation energy", "method": {"name": "r²SCAN", "program": "dft", "known_error": "On alloys and other crystals with few anions or none in our tests, it missed measured formation enthalpies by 0.05 eV per atom and volumes by 1.5% on average. Its competing phases and elements may have used one too. Put on one zero, their energies agreed within 0.13 meV per atom in nine of ten, but about one magnetic run in fifty ended in another state."}, "notes": ["A learned potential took the relaxation's first steps, and DFT finished it. No distortion of lower symmetry was looked for, except any that an order of spins or orbitals brings, so the crystal may be unstable against one.", "The hull is built from a list of measured and predicted phases of these elements, in the same method. Most of those were relaxed by a learned potential and then loosely by DFT, which in a few left the potential's cell as it was.", "In our tests the cohesive energies of 22 transition metals missed by 0.4 eV per atom on average, and a compound carries its elements' errors in proportion.", "The states at the Fermi level are averaged over about 0.1 eV.", "A label such as Be1 counts that element's sites, in the structure's order.", "The formation energy is relative to ω-Ti (lower in r²SCAN than its usual form) and hcp Be."], "values": {"formation_energy_eV_per_atom": -0.211, "energy_above_hull_meV_per_atom": 0, "cohesive_energy_eV_per_atom": 4.1, "band_gap_eV": 0.0, "states_at_fermi_level_per_eV_per_atom": 0.19, "unenhanced_sommerfeld_coefficient_mJ_per_K2_per_mol_of_atoms": 0.45, "density_g_per_cm3": 2.48, "volume_Å3_per_atom": 8.76, "magnetic_order": "none", "dimensions_of_bonding": 3, "is_polar": false, "nearest_neighbours_Å": {"Be–Be": 2.1, "Ti–Be": 2.55}, "neighbours": {"Ti": "19 Be at 2.55 to 2.81 Å", "Be1": "13 Be at 2.12 to 2.41 Å and 1 Ti at 2.55 Å", "Be2": "10 Be (4 at 2.10, 4 at 2.13 and 2 at 2.24 Å) and 2 Ti at 2.79 Å [icosahedron]", "Be3": "10 Be at 2.10 to 2.41 Å and 2 Ti at 2.60 Å [distorted icosahedron]", "Be4": "9 Be at 2.10 to 2.31 Å and 3 Ti (1 at 2.65, 1 at 2.74 and 1 at 2.81 Å) [distorted icosahedron]"}, "shortest_distances_of_other_pairs_Å": {"Ti–Ti": 3.51}, "lowest_mixture_of_other_formulas": [{"formula": "TiBe12", "space_group": "I4/mmm", "share_of_atoms": 0.684, "formation_energy_eV_per_atom": -0.156, "structure_is_from": "the Materials Project"}, {"formula": "TiBe5", "space_group": "P6/mmm", "share_of_atoms": 0.316, "formation_energy_eV_per_atom": -0.217, "structure_is_by_analogy": true}], "energy_above_that_mixture_meV_per_atom": -36}, "measured": ["Measured: density 2.46 g/cm³ (rhombohedral, X-ray density)."], "structure": {"cell": {"a": 7.332, "c": 10.73}, "sites": [["Ti", "6c", 0, 0, 0.3362], ["Be", "6c", 0, 0, 0.0988], ["Be", "9d", 0.5, 0, 0.5], ["Be", "18f", 0.2951, 0, 0], ["Be", "18h", 0.1645, 0.8355, 0.4889]], "relaxed_in": "r²SCAN", "before_relaxation": {"source": "a calculated one from the Materials Project", "space_group": "R-3m", "cell": {"a": 7.343, "c": 10.735}, "sites": [["Ti", "6c", 0, 0, 0.3364], ["Be", "6c", 0, 0, 0.0991], ["Be", "9d", 0.5, 0, 0.5], ["Be", "18f", 0.2956, 0, 0], ["Be", "18h", 0.1642, 0.8358, 0.4888]]}}, "notes_on_the_results": {"notes": ["Another structure of this formula, one from the Materials Project in space group P6_3/mmc, lies 1 meV per atom above the crystal, which counts as a tie, and has nearly the same volume.", "The relaxed crystal is itself among the listed phases, one from the Materials Project, and the Materials Project or the COD lists a sample in its space group.", "No lower state came from starting with parallel or opposed spins.", "Its electrons could fill whole bands, but these overlap the next by at least 0.97 eV."]}, "run_times": {"relaxation_and_ground_state": ["r²SCAN single point, 6 runs (19 atoms): from 7 s (200 k-points, light settings) to 17 s (200 k-points, spin-polarised, light settings) on 4 vCPUs (AMD EPYC), summing to 60 s.", "r²SCAN single point, 5 runs: from 7 s (19 atoms, 9×9×9 k-mesh) to 13 s (38 atoms, 128 k-points, spin-polarised, light settings) on 16 vCPUs (AMD EPYC), summing to 49 s.", "r²SCAN relaxation (19 atoms, 256 k-points, 5 steps): 6 s on 16 vCPUs (AMD EPYC).", "r²SCAN single point with band energies (19 atoms, 7×7×7 k-mesh, bands at 155 k-points): 7 s on 16 vCPUs (AMD EPYC).", "Together these used 21 vCPU-minutes."]}}